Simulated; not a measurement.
{"film": "amorphous In–Ga–Zn oxide (In:Ga:Zn = 1:2:1)", "defect": "one H in an oxygen vacancy", "method": "Plane-wave PAW DFT in VASP 6.6.1, with the potentials In_d, Ga_d_GW, Zn, O and H, at 450 eV, in a periodic amorphous cell of about 72 metal atoms, made self-consistent at the one k-point (¼, ¼, ¼). Each run begins with a rough one in PBEsol, which in a charged cell gives a BRMIX warning, as it starts from neutral atoms. Every run is a single point at a structure that r²SCAN relaxed in our DFT code, in a cell that a learned potential had quenched. A defect's structure is a minimum from a search about one site. It needn't be the lowest there, nor its charge the stable one. The cell has one defect for about 100 O, and a uniform background cancels any charge. Its O are matched to the perfect film's by the least movement, which also names any vacant site, and a distance from the defect is from the nearest of that site and its H. r²SCAN and LAK are meta-GGAs, and HSE06 is a screened hybrid. A hyperfine coupling, as ESR or ENDOR sees it, is between the cell's one unpaired electron and a nucleus, with the atoms at rest, scalar relativity and no spin–orbit coupling. It has an isotropic (Fermi contact) part and a dipolar one, and its principal values include both. The core's polarisation is included for O, and left out for the metals. The nuclear g-factors are 5.586 for ¹H, −0.758 for ¹⁷O, 1.231 for ¹¹⁵In, 1.344 for ⁶⁹Ga and 0.350 for ⁶⁷Zn, from PySCF's table. An atom's spin is that within its own sphere, so the atoms' spins add up to less than one, and H's small sphere holds only about 37% of a neutral H atom's. The spread is the share of the atoms over which the spin lies, by the participation ratio of their spins' sizes. The pattern's standard deviation is that in field of all the ESR lines together, resolved splittings included, from the couplings of all the cell's In, Ga and H, taken as those isotopes, over all directions, at a g of 2 and in a much greater field. It isn't one line's width, and where one nucleus gives most of it, ESR may see separate lines. In, Ga and Zn count as bonded to O within 2.65, 2.35 and 2.5 Å, and to H within 2.45, 2.2 and 2.25, and H to O within 1.3.", "film's_making": "The film is modelled by 8 cubic, periodic and stoichiometric cells of 171 atoms, with no surface and no hydrogen of their own. A learned potential cooled each from a melt, at 10 K/ps from 1,900 to 700 K, at no pressure. r²SCAN relaxed the cells to zero pressure, though a cube keeps a shear stress of about 1 GPa, and aged them: it put a vacancy (neutral, and +2) or a proton at each O, or a hydride beside each metal atom, relaxed, undid that and relaxed again, and kept any form that was over 0.04 eV lower with no O–O or metal–metal bond. A wider search can still find lower ones. A sputtered or ALD film isn't made so, and its structure may differ.", "known_errors": "Such a form is almost never the stable one, and many sites have none. Of about 2,100, 99% lay over the mean of the two neighbouring charges in HSE06, and a neutral H atom by 1.7 to 3.2 eV. In eight small radicals in r²SCAN, each element's largest principal values were on average within 3% of those of PySCF with all electrons. In another, whose spin lies in a p orbital of O, r²SCAN's isotropic part there was 50% too large, and HSE06's 4%. At a Zn with spin in its d shell, the core's term that is left out can exceed the isotropic coupling. In six defects' cells in r²SCAN, four k-points moved the largest isotropic coupling by at most 3%, though in three the gap closed, so a larger cell, which wasn't tried, might not hold the electron so. LAK's and HSE06's values are at r²SCAN's structure, and would differ at their own. No second code has repeated a film.", "lab_check": "Against the largest principal values at ten nuclei, of interstitial Zn in ZnSe, H in CaF₂, muonium in MgO and the radicals ZnH, GaO and InO, HSE06's median miss was 5%, with eight within 30%, which passes our bars of 15% and three quarters. r²SCAN's was 5%, and LAK's 6%. But the only Ga and In among them, in GaO and InO, were 46 and 68% too small in HSE06, 30 and 44% in r²SCAN, and 10 and 12% in LAK. We found no measured coupling of a vacancy, or in a film.", "series": "Hyperfine couplings: single H atoms in oxygen vacancies in amorphous In–Ga–Zn oxide (In:Ga:Zn = 1:2:1)", "cell": {"name": "cell 4, site 81", "atoms_with_no_defect": "In18 Ga36 Zn18 O99", "side_Å": 12.97, "film's_density_g/cm³": 5.66}, "charge": "0", "hydrogen_is": "H on metal", "metals_about_the_vacant_site_in_the_perfect_film": "In3Ga", "atoms_within_4_Å_of_the_defect_or_described_below,_by_their_numbers_in_this_cell,_xyz_in_Å": "the vacant site: -0.32 0.72 0.33; H 170: 0.00 0.00 0.00; Ga 26: 0.97 -0.92 0.85; In 7: -1.43 1.13 -1.76; In 13: 0.07 3.20 0.73; In 2: -1.35 0.61 2.67; O 95: 1.85 0.97 -1.69; O 96: 0.60 -0.34 2.63; O 90: -2.83 1.14 1.38; O 104: -0.40 -0.39 -2.77; O 157: 0.73 -2.70 0.69; O 77: -0.09 2.37 2.75; O 148: -0.14 2.90 -1.67; O 149: 2.78 -0.49 0.93; Zn 58: 1.69 1.34 2.56; O 122: 2.19 2.39 0.94; Ga 37: 1.47 -0.58 -2.65; O 161: -2.99 -0.13 -1.10; O 119: -2.03 -1.37 2.24; O 134: -2.62 2.87 -1.09; In 15: -3.43 -0.93 0.73; O 137: 2.12 -2.13 -2.02; In 17: 3.45 1.15 -0.30; Ga 24: -3.57 2.52 0.46; Ga 20: 1.47 2.60 -2.58; In 8: -1.12 -3.64 1.07; In 10: 3.28 4.24 0.60", "about_this_form": ["In r²SCAN this form's highest filled level lies over the conduction edge or within 0.3 eV of it, so in a larger cell the band may take its electrons."], "electrons": "one more than O²⁻, OH⁻, H⁻ and H₂ need", "spin's_spread": {"r²SCAN": 0.033, "LAK": 0.031, "HSE06": 0.027}, "atom_with_the_most_spin_in_its_sphere": {"r²SCAN": "In 13", "LAK": "In 13", "HSE06": "In 13"}, "nuclei,_which_are_any_H_and_the_atoms_with_the_most_spin_or_contact_density": [{"nucleus": "¹H of atom 170", "neighbours_(and_how_many_O_each_metal_has)": "Ga at 1.58 Å (3 O); nearest O at 2.69 and 2.72 Å", "spin_in_s,_p_and_d": {"r²SCAN": "0.005 0.001 0.000", "LAK": "0.005 0.001 0.000", "HSE06": "0.004 0.001 0.000"}, "isotropic_coupling_MHz": {"r²SCAN": 20.6, "LAK": 19.1, "HSE06": 15.3}, "principal_values_MHz": {"r²SCAN": [17.9, 18.5, 25.4], "LAK": [16.3, 16.9, 24.0], "HSE06": [12.3, 12.9, 20.7]}}, {"nucleus": "¹¹⁵In of atom 13", "neighbours": "O at 2.13, 2.19, 2.28, 2.43 and 2.61 Å; nearest metal Ga at 2.98 Å", "from_the_defect_Å": 2.55, "in_the_perfect_film": "O at 2.15, 2.15, 2.17, 2.18 and 2.18 Å; nearest metal Zn at 2.90 Å", "moved_from_there_Å": 0.41, "spin_in_s,_p_and_d": {"r²SCAN": "0.216 0.051 -0.003", "LAK": "0.231 0.056 -0.007", "HSE06": "0.258 0.050 0.000"}, "isotropic_coupling_MHz": {"r²SCAN": 7073, "LAK": 7480, "HSE06": 7596}, "principal_values_MHz": {"r²SCAN": [7019, 7029, 7171], "LAK": [7414, 7429, 7597], "HSE06": [7536, 7549, 7702]}}, {"nucleus": "¹⁷O of atom 77", "neighbours_(and_how_many_O_each_metal_has)": "Zn at 2.06 Å (4 O), Zn at 2.06 Å (4 O), In at 2.17 Å (5 O), In at 2.19 Å (5 O)", "from_the_defect_Å": 2.94, "in_the_perfect_film": "Zn at 2.05 Å (4 O), Zn at 2.08 Å (4 O), In at 2.15 Å (5 O), In at 2.19 Å (6 O)", "moved_from_there_Å": 0.13, "spin_in_s,_p_and_d": {"r²SCAN": "0.011 0.074 0.000", "LAK": "0.011 0.082 0.000", "HSE06": "0.012 0.076 0.000"}, "isotropic_coupling_MHz": {"r²SCAN": -105, "LAK": -106, "HSE06": -110}, "principal_values_MHz": {"r²SCAN": [-90, -91, -134], "LAK": [-91, -92, -135], "HSE06": [-94, -94, -141]}}, {"nucleus": "¹⁷O of atom 148", "neighbours_(and_how_many_O_each_metal_has)": "Ga at 1.88 Å (4 O), Ga at 1.94 Å (4 O), In at 2.19 Å (5 O), In at 2.43 Å (5 O)", "from_the_defect_Å": 2.96, "in_the_perfect_film": "Ga at 1.87 Å (4 O), Ga at 1.91 Å (4 O), In at 2.17 Å (5 O), In at 2.48 Å (6 O)", "moved_from_there_Å": 0.21, "spin_in_s,_p_and_d": {"r²SCAN": "0.012 0.055 0.000", "LAK": "0.012 0.060 0.000", "HSE06": "0.013 0.056 0.000"}, "isotropic_coupling_MHz": {"r²SCAN": -111, "LAK": -113, "HSE06": -120}, "principal_values_MHz": {"r²SCAN": [-99, -100, -133], "LAK": [-102, -103, -135], "HSE06": [-107, -108, -144]}}, {"nucleus": "⁶⁹Ga of atom 26", "neighbours": "O at 1.80, 1.87 and 1.92 Å; H at 1.58 Å; nearest metal Zn at 2.93 Å", "from_the_defect_Å": 1.58, "in_the_perfect_film": "O at 1.77, 1.86, 1.89 and 1.90 Å; nearest metal Zn at 2.91 Å", "moved_from_there_Å": 0.29, "spin_in_s,_p_and_d": {"r²SCAN": "0.003 0.008 0.001", "LAK": "0.004 0.008 0.001", "HSE06": "0.004 0.008 0.001"}, "isotropic_coupling_MHz": {"r²SCAN": 63.2, "LAK": 69.5, "HSE06": 66.9}, "principal_values_MHz": {"r²SCAN": [57.7, 58.3, 73.5], "LAK": [64.0, 64.5, 79.9], "HSE06": [61.7, 62.2, 76.7]}}, {"nucleus": "¹¹⁵In of atom 7", "neighbours": "O at 2.10, 2.11, 2.19, 2.19 and 2.21 Å; nearest metal Ga at 2.88 Å", "from_the_defect_Å": 2.4, "in_the_perfect_film": "O at 2.09, 2.13, 2.14, 2.20, 2.24 and 2.48 Å; nearest metal Ga at 2.94 Å", "moved_from_there_Å": 0.31, "spin_in_s,_p_and_d": {"r²SCAN": "0.008 0.001 0.000", "LAK": "0.007 0.000 0.000", "HSE06": "0.008 0.001 0.001"}, "isotropic_coupling_MHz": {"r²SCAN": 256, "LAK": 202, "HSE06": 242}, "principal_values_MHz": {"r²SCAN": [254, 254, 260], "LAK": [200, 200, 206], "HSE06": [239, 240, 247]}}, {"nucleus": "¹¹⁵In of atom 10", "neighbours": "O at 2.07, 2.11, 2.13, 2.17 and 2.23 Å; nearest metal Ga at 3.09 Å", "from_the_defect_Å": 5.04, "in_the_perfect_film": "O at 2.06, 2.11, 2.14, 2.19, 2.22 and 2.42 Å; nearest metal Ga at 3.12 Å", "moved_from_there_Å": 0.14, "spin_in_s,_p_and_d": {"r²SCAN": "0.003 0.000 0.000", "LAK": "0.003 0.000 0.000", "HSE06": "0.003 0.000 0.000"}, "isotropic_coupling_MHz": {"r²SCAN": 101, "LAK": 73, "HSE06": 79}, "principal_values_MHz": {"r²SCAN": [101, 101, 102], "LAK": [72, 73, 74], "HSE06": [78, 79, 80]}}, {"nucleus": "¹¹⁵In of atom 17", "neighbours": "O at 2.11, 2.12, 2.16, 2.16 and 2.21 Å; nearest metal Zn at 3.12 Å", "from_the_defect_Å": 3.65, "in_the_perfect_film": "O at 2.10, 2.13, 2.16, 2.16, 2.21 and 2.64 Å; nearest metal Zn at 3.09 Å", "moved_from_there_Å": 0.08, "spin_in_s,_p_and_d": {"r²SCAN": "0.003 0.000 0.000", "LAK": "0.002 0.000 0.000", "HSE06": "0.002 0.000 0.000"}, "isotropic_coupling_MHz": {"r²SCAN": 91.3, "LAK": 62.8, "HSE06": 67.8}, "principal_values_MHz": {"r²SCAN": [90.5, 91.0, 92.4], "LAK": [62.1, 62.6, 63.9], "HSE06": [66.9, 67.4, 69.1]}}], "ESR_pattern's_standard_deviation_mT": {"whole": {"r²SCAN": 726.5, "LAK": 768.0, "HSE06": 779.9}, "without_the_nucleus_that_adds_most": {"r²SCAN": 33.0, "LAK": 25.0, "HSE06": 28.8}}, "run_times": ["r²SCAN single point with spin, and hyperfine couplings, in VASP (171 atoms): 2,920 s on 16 vCPUs (AMD EPYC).", "LAK single point with spin, and hyperfine couplings, in VASP (171 atoms): 2,249 s on 16 vCPUs (AMD EPYC).", "HSE06 single point with spin, and hyperfine couplings, in VASP (171 atoms): 5,127 s on 32 vCPUs (AMD EPYC)."]}